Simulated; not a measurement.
{"formula": "Zr2CrAl3", "space_group": "P6_3/mmc", "property": "plasma frequency and Fermi velocity", "method": {"name": "r²SCAN", "program": "The DFT code and BoltzTraP2 26.3.1", "known_error": "In our tests on 28 metals, its plasma frequencies missed the measured ones by 13% in the median and were mostly too high, most of all in the magnets Fe and FeSn, at 1.7 and 2.6 times the measured."}, "notes": ["BoltzTraP2 interpolated the bands from 488 irreducible k-points. The sums over the Fermi surface are at 300 K, without spin–orbit coupling. The plasma frequency is Drude's, unscreened. All electrons are taken to have one mean free path λ, which isn't calculated. Correlations that make electrons heavier are left out.", "These are the figures of the magnetic order that is given, and can change much with that order.", "The remaining notes are on the crystal's structure and ground state.", "r²SCAN puts the magnetic metals Cr, Fe and Co too low in energy beside many of their compounds, so one that has been made can seem unstable, most of all where that element is among its competing phases.", "r²SCAN can give a metal moments that are too large, or that the real one lacks, and can choose the wrong order."], "values": {"plasma_frequency_eV": 2.73, "rms_fermi_velocity_1e5_m_per_s": 3.31, "resistivity_times_mean_free_path_1e-16_ohm_m2": 23.9, "lowest_plasma_frequency_eV": 2.36, "highest_plasma_frequency_eV": 3.35, "resistivity_times_mean_free_path_along_best_axis_1e-16_ohm_m2": 16.8, "resistivity_times_mean_free_path_along_worst_axis_1e-16_ohm_m2": 30.2, "spin_polarisation_of_current_percent": 9}, "structure": {"cell": {"a": 5.343, "c": 8.597}, "sites": [["Zr", "4f", "1/3", "2/3", 0.0566], ["Cr", "2a", 0, 0, 0], ["Al", "6h", 0.8305, 0.661, 0.25]], "relaxed_in": "r²SCAN", "starting_structure": "a calculated one from the Alexandria database"}, "ground_state": {"method": "r²SCAN", "program": "dft", "energy_above_hull_meV_per_atom": 9, "magnetic_order": "ferromagnetic"}, "notes_on_the_results": {"notes": ["The plasma frequency is 2.36 eV in the ab plane and 3.35 along c, with a root mean square of 2.73.", "The resistivity times λ is 30.2 × 10⁻¹⁶ Ω m² in the ab plane and 16.8 along c, with a harmonic mean of 23.9.", "The mean plasma frequency is 2.01 eV for the majority spin and 1.85 eV for the minority spin, which add in squares. In these sums the two spins have 0.26 and 0.21 states per eV and atom, with root-mean-square velocities of 3.27 and 3.35 × 10⁵ m/s. With one relaxation time, the current's spin polarisation is 9%, in favour of the majority spin."]}, "run_times": {"this_property": ["r²SCAN single point with band energies, 7 runs (12 atoms, 864 k-points, spin-polarised): from 16 s (bands at 48 k-points) to 32 s (bands at 320 k-points) on 16 vCPUs, summing to 2.8 min.", "BoltzTraP2, band interpolation and Boltzmann transport, 4 runs (12 atoms, 14 bands): from 4 s (95 irreducible k-points) to 8 s (488 irreducible k-points) on 4 vCPUs (AMD EPYC), summing to 22 s.", "Together these used 47 vCPU-minutes."]}}